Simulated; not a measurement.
{"formula": "Sc2ZnSb", "space_group": "Amm2", "property": "Mössbauer parameters", "of": {"nucleus": "121Sb"}, "method": {"name": "r²SCAN", "program": "dft", "known_error": "In our tests its isomer shifts missed 16 measured ones by 0.5 mm/s on average, and its quadrupole couplings missed 83 measured ones of various elements, three of them Sb's, by 10% in the median."}, "notes": ["The parameters are for atoms at rest. Velocities are for the γ ray of 37.13 keV. The coupling is eQVzz, for the ground level's tabulated quadrupole moment Q of −543 mb (Stone, IAEA, INDC(NDS)-0833, 2021).", "The isomer shift is against InSb, from the density at the nucleus by a straight line that is fitted to the measured shifts of 16 sites. In our tests that line put InSb itself at +0.47 mm/s, and not at zero. How well it ranks similar crystals hasn't been tested.", "Spin–orbit coupling is left out, which can move the gradients at and beside Sb. In our tests it moved some heavy elements' by next to nothing, and Bi's in Bi₂Se₃ by over half."], "structure": {"cell": {"a": 3.99, "b": 4.073, "c": 10.583}, "sites": [["Sc", "2a", 0, 0, 0], ["Sc", "2b", 0.5, 0, 0.2834], ["Zn", "2a", 0, 0, 0.7406], ["Sb", "2b", 0.5, 0, 0.5632]], "relaxed_in": "r²SCAN", "starting_structure": "a calculated one from the Alexandria database"}, "values": {"sites": {"Sb": {"isomer_shift_mm_per_s": 1.75, "quadrupole_coupling_mm_per_s": 3.34, "Vzz_1e21_V_per_m2": -7.63, "asymmetry": 0.71, "Vzz_axis": "along b"}}}, "ground_state": {"method": "r²SCAN", "program": "dft", "energy_above_hull_meV_per_atom": 86, "magnetic_order": "none"}, "notes_on_the_results": {"notes": ["By Löwdin's projections, Sb's valence shell holds 1.59 s and 4.20 p electrons, of which the p orbital along the axis of Vzz holds 1.40 electrons, and the two across it 1.40 each on average. These counts move charge from anions to cations, so they compare only between sites with like neighbours, and to about 0.03 electron. In our tests an imbalance of under 0.2 electron followed the gradient poorly. In a few test crystals an s electron was worth about −19 mm/s of shift, and a p electron +1."]}, "run_times": {"this_property": ["r²SCAN single point with electric field gradients, 2 runs (4 atoms): 14 s (4,680 k-points) and 26 s (12,160 k-points) on 16 vCPUs (AMD EPYC).", "r²SCAN single point (4 atoms, 2,600 k-points): 81 s on 4 vCPUs (Intel Xeon).", "Together these used 16 vCPU-minutes."]}}